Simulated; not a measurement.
{"formula": "PbSnTe2", "space_group": "R-3m", "property": "surface energy and band edges", "of": {"face": "(1 0 -1 4)", "termination": "PbSnTe2, with PbSnTe2 at 3.21 Å beneath it as cut"}, "method": {"name": "r²SCAN+rVV10 on a slab, with HSE06 for the band edges that are marked so", "program": "dft", "known_error": "In our tests on ten faces, ionisation energies were on average 0.4 eV off in HSE06 and 0.8 in r²SCAN, and up to 1.1 and 1.7 too low (MgO), and seven faces' affinities 0.3 and 0.4 eV off on average, and up to 0.9 and 1.2; the surface energy is untested."}, "notes": ["The cut breaks 4.9 Pb–Te (3.24 Å) and 4.9 Sn–Te (3.17 Å) bonds per nm², for the two new faces together.", "The slab is bare and stoichiometric. A learned potential (PET-OMat) chose its cut and starting positions, from which r²SCAN+rVV10 relaxed it, with its middle held. A reconstruction may have been missed.", "The remaining notes are on the crystal's structure and ground state.", "Without spin–orbit coupling, the gap in r²SCAN+rVV10 of a compound of Pb, Bi or Po can be far wider than the real one, as it is in PbTe and Bi₂Te₃.", "With spin–orbit coupling a gap in r²SCAN+rVV10 is usually too narrow, so it needn't be nearer the real one than the gap without."], "caution": "Some of these results are doubtful; see the notes after them.", "values": {"surface_energy_J_per_m2": 0.34, "ionisation_energy_eV": 4.37, "electron_affinity_eV": 3.85, "ionisation_energy_hse06_eV": 4.44, "electron_affinity_hse06_eV": 3.79, "gap_at_face_eV": 0.52, "tensile_surface_stress_averaged_over_directions_N_per_m": 0.0, "outer_atoms_move_out_from_slab_middle_A": {"Te": -0.01, "Sn": -0.17, "Pb": -0.16}}, "structure": {"cell": {"a": 4.534, "c": 22.218}, "sites": [["Pb", "3a", 0, 0, 0], ["Sn", "3b", 0, 0, 0.5], ["Te", "6c", 0, 0, 0.2473]], "relaxed_in": "r²SCAN+rVV10", "starting_structure": "a calculated one from the Materials Project", "slab": {"atoms": 28, "thickness_A": 22.4, "surface_cell": {"a": 4.53, "b": 9.07, "gamma": 90.0}}}, "ground_state": {"method": "r²SCAN+rVV10", "program": "dft", "energy_above_hull_meV_per_atom": 5, "magnetic_order": "none"}, "notes_on_the_results": {"notes": ["The values leave out spin–orbit coupling, which takes the crystal's gap from 0.52 to 0.00 eV, and can move both band edges. If it inverts the bands, the real face may have states that cross the gap."]}, "run_times": {"this_property": ["The learned potential PET-OMat, first guess at the structure, which DFT may not use (4 atoms): 14 s on 4 vCPUs (AMD EPYC).", "The learned potential PET-OMat, screening and relaxations of candidate slabs, 3 runs (at most 128 atoms): from 17 s (1 face) to 92 s (13 faces) on 16 vCPUs, summing to 2.2 min.", "r²SCAN+rVV10 relaxation in a fixed cell (20 atoms, 15 k-points, cell with vacuum, 5 steps): 34 s on 4 vCPUs (AMD EPYC 9R45).", "r²SCAN+rVV10 relaxation in a fixed cell, 9 runs (cell with vacuum): from 13 s (24 atoms, 15 k-points, 5 steps) to 50 s (48 atoms, 9 k-points, 5 steps) on 16 vCPUs (AMD EPYC), summing to 3.9 min.", "r²SCAN+rVV10 single point, 7 runs: from 11 s (4 atoms, 308 k-points) to 43 s (20 atoms, 28 k-points, cell with vacuum) on 4 vCPUs, summing to 2.5 min.", "r²SCAN+rVV10 single point, 11 runs (cell with vacuum): from 13 s (24 atoms, 28 k-points) to 58 s (48 atoms, 16 k-points) on 16 vCPUs (AMD EPYC), summing to 4.3 min.", "r²SCAN+rVV10 single point with band energies, 5 runs (cell with vacuum): from 32 s (28 atoms, 28 k-points, bands at 18 k-points) to 94 s (48 atoms, 16 k-points, bands at 17 k-points) on 16 vCPUs (AMD EPYC), summing to 4.8 min.", "r²SCAN+rVV10 single point with band energies, 2 runs (4 atoms, bands at 1 k-point): 4 s (108 k-points) and 6 s (196 k-points) on 4 vCPUs (AMD EPYC).", "HSE06 single point with band energies (4 atoms, 108 k-points, bands at 1 k-point): 16 s on 16 vCPUs (AMD EPYC).", "HSE06 single point, 5 runs (cell with vacuum): from 7.0 min (16 atoms, 12 k-points) to 98 min (32 atoms, 6 k-points) on 16 vCPUs (AMD EPYC), summing to 3.4 h.", "Together these used 59 vCPU-hours.", "These runs were for 5 cuts of its faces together."]}}